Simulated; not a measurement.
{"formula": "Ag2B4O7", "space_group": "P-1", "property": "relaxed structure and formation energy", "method": {"name": "r²SCAN", "program": "dft", "known_error": "On oxides and halides in our tests, it missed measured formation enthalpies by 0.07 eV per atom and volumes by 1% on average. Its competing phases and elements may have used any of our builds. Put on one zero, their energies agreed within 0.13 meV per atom in nine of ten, but about one magnetic run in fifty ended in another state."}, "notes": ["The hull is built from a list of measured and predicted phases of these elements, in the same method. Most of those were relaxed by a learned potential and then loosely by DFT, which in a few left the potential's cell as it was.", "In our tests the cohesive energies of 22 transition metals missed by 0.4 eV per atom on average, and a compound carries its elements' errors in proportion.", "A label such as Ag1 counts that element's sites, in the structure's order.", "The formation energy is relative to fcc Ag, α-rhombohedral B and O₂ molecules.", "Our list of phases has no other structure of this formula, so none was compared.", "r²SCAN puts Cu's and Ag's filled d levels too high, so such a compound's gap is typically 0.8 to 1.5 eV too narrow, and can close."], "structure": {"cell": {"a": 6.222, "b": 8.939, "c": 10.397, "alpha": 88.16, "beta": 74.96, "gamma": 78.23}, "sites": [["Ag", "2i", 0.0822, 0.1328, 0.0349], ["Ag", "2i", 0.1442, 0.5021, 0.0924], ["Ag", "2i", 0.2638, 0.9312, 0.4607], ["Ag", "2i", 0.3034, 0.617, 0.5299], ["B", "2i", 0.0136, 0.1395, 0.7383], ["B", "2i", 0.1183, 0.3047, 0.5521], ["B", "2i", 0.2841, 0.3043, 0.7475], ["B", "2i", 0.3223, 0.3018, 0.3207], ["B", "2i", 0.3578, 0.9176, 0.7288], ["B", "2i", 0.3944, 0.5508, 0.8094], ["B", "2i", 0.4028, 0.8378, 0.1554], ["B", "2i", 0.4881, 0.7685, 0.9074], ["O", "2i", 0.0394, 0.7759, 0.3793], ["O", "2i", 0.093, 0.2373, 0.8158], ["O", "2i", 0.1115, 0.345, 0.4238], ["O", "2i", 0.1808, 0.9139, 0.1793], ["O", "2i", 0.195, 0.007, 0.6782], ["O", "2i", 0.2635, 0.4437, 0.8239], ["O", "2i", 0.2749, 0.344, 0.6087], ["O", "2i", 0.2922, 0.2766, 0.191], ["O", "2i", 0.3349, 0.8985, 0.8621], ["O", "2i", 0.3688, 0.6368, 0.9216], ["O", "2i", 0.4617, 0.4255, 0.3109], ["O", "2i", 0.4574, 0.1614, 0.3637], ["O", "2i", 0.4646, 0.1974, 0.9702], ["O", "2i", 0.4945, 0.7997, 0.2618]], "relaxed_in": "r²SCAN", "before_relaxation": {"source": "a calculated one from the Open Quantum Materials Database", "space_group": "P-1", "cell": {"a": 6.223, "b": 8.911, "c": 10.355, "alpha": 87.92, "beta": 75.39, "gamma": 78.29}, "sites": [["Ag", "2i", 0.0787, 0.1374, 0.0376], ["Ag", "2i", 0.1427, 0.499, 0.0949], ["Ag", "2i", 0.2555, 0.9437, 0.4553], ["Ag", "2i", 0.3134, 0.6259, 0.5244], ["B", "2i", 0.0095, 0.1404, 0.7374], ["B", "2i", 0.1137, 0.3095, 0.552], ["B", "2i", 0.2811, 0.3044, 0.749], ["B", "2i", 0.3232, 0.303, 0.3205], ["B", "2i", 0.3535, 0.9177, 0.7255], ["B", "2i", 0.3955, 0.5494, 0.8123], ["B", "2i", 0.4044, 0.8425, 0.156], ["B", "2i", 0.4852, 0.7715, 0.9077], ["O", "2i", 0.048, 0.7694, 0.3784], ["O", "2i", 0.0882, 0.2374, 0.8175], ["O", "2i", 0.111, 0.3456, 0.4214], ["O", "2i", 0.1814, 0.9188, 0.1817], ["O", "2i", 0.1919, 0.0099, 0.674], ["O", "2i", 0.2653, 0.4409, 0.8282], ["O", "2i", 0.2698, 0.3487, 0.6103], ["O", "2i", 0.294, 0.2722, 0.1903], ["O", "2i", 0.3296, 0.8998, 0.86], ["O", "2i", 0.3678, 0.6383, 0.924], ["O", "2i", 0.4589, 0.4291, 0.3087], ["O", "2i", 0.4626, 0.1638, 0.3666], ["O", "2i", 0.4664, 0.1904, 0.9706], ["O", "2i", 0.4987, 0.8028, 0.2622]]}}, "values": {"formation_energy_eV_per_atom": -2.027, "energy_above_hull_meV_per_atom": 10, "cohesive_energy_eV_per_atom": 5.9, "band_gap_eV": 2.62, "gap_is_direct": false, "least_direct_gap_eV": 2.64, "density_g_per_cm3": 4.51, "volume_Å3_per_atom": 10.51, "magnetic_order": "none", "dimensions_of_bonding": 3, "is_polar": false, "nearest_neighbours_Å": {"B–O": 1.36, "Ag–O": 2.29}, "neighbours": {"Ag1": "6 O at 2.42 to 2.81 Å and 1 Ag at 2.95 Å [1 more O at 3.06 Å]", "Ag2": "5 O at 2.36 to 2.73 Å and 1 Ag at 2.96 Å [1 more O at 3.00 Å]", "Ag3": "7 O at 2.29 to 3.13 Å and 2 Ag at 2.85 and 3.16 Å [1 more O at 3.31 Å]", "Ag4": "6 O at 2.45 to 2.74 Å and 2 Ag at 2.82 and 2.85 Å [1 more O at 3.09 Å]", "B1, B3, B4 and B8": "4 O at 1.43 to 1.52 Å", "B2, B5, B6 and B7": "3 O at 1.36 to 1.38 Å", "O1, O2, O7, O9, O11 and O12": "2 B at 1.36 to 1.52 Å (116 to 123° apart) and 2 Ag at 2.42 to 2.83 Å", "O3, O4, O5, O10, O13 and O14": "2 B at 1.36 to 1.50 Å (117 to 133° apart) and 1 Ag at 2.29 to 2.50 Å", "O6 and O8": "2 B at 1.36 to 1.47 Å (111 to 132° apart) and 2 Ag (1 at 2.36 to 2.41 and 1 at 2.73 to 2.81 Å)"}, "shortest_distances_of_other_pairs_Å": {"Ag–B": 2.91}, "lowest_mixture_of_other_formulas": [{"formula": "Ag3B5O9", "space_group": "P2_12_12_1", "share_of_atoms": 0.654, "formation_energy_eV_per_atom": -1.956, "structure_is_from": "the Materials Project"}, {"formula": "AgB3O5", "space_group": "Pna2_1", "share_of_atoms": 0.346, "formation_energy_eV_per_atom": -2.19, "structure_is_by_analogy": true}], "energy_above_that_mixture_meV_per_atom": 10}, "notes_on_the_results": {"notes": ["DFT reaches this structure both by itself and after a learned potential has taken the relaxation's first steps. No distortion of lower symmetry was looked for, except any that an order of spins or orbitals brings, so the crystal may be unstable against one.", "Through its 5 to 7 O, each Ag shares a face with 0 to 1 Ag, edges with 0 to 2 Ag and 1 to 4 B, and corners with 2 to 3 Ag and 6 to 10 B. Through its 3 to 4 O, each B shares edges with 0 to 2 Ag, and corners with 2 to 7 Ag and 3 to 4 B (B–O–B 111 to 133°).", "No moments survive from a start with parallel spins.", "The band gap is indirect, from a point near k = (0.28, −0.33, 0) to Γ. The least direct gap lies at Γ. Here k is in the reciprocal axes of the conventional cell."]}, "run_times": {"relaxation_and_ground_state": ["The learned potential PET-MAD, first guess at the structure, which DFT may not use (52 atoms): 23 s on 4 vCPUs (Intel Xeon).", "r²SCAN single point, 3 runs (52 atoms): from 15 s (18 k-points, spin-polarised) to 31 s (84 k-points) on 16 vCPUs (AMD EPYC), summing to 67 s.", "r²SCAN relaxation, 2 runs (52 atoms, 6 steps): 20 s (16 k-points) and 21 s (18 k-points) on 16 vCPUs (AMD EPYC).", "r²SCAN single point with band energies, 2 runs (52 atoms, 18 k-points): 26 s (bands at 44 k-points) and 45 s (bands at 104 k-points) on 16 vCPUs (AMD EPYC).", "Together these used 49 vCPU-minutes."]}}